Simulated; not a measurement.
{"formula": "CeTe2", "space_group": "P4/nmm", "property": "a calculation that gave no result", "of": {"calculation": "magnetocrystalline anisotropy", "settings": {"functional": "r2SCAN", "self-consistent": false}}, "method": {"name": "magnetocrystalline anisotropy, for the crystal as relaxed in r²SCAN+rVV10", "program": "dft"}, "notes": ["The remaining notes are on the crystal's structure and ground state.", "r²SCAN leaves the 4f electron of trivalent Ce at the Fermi level, which can make an insulator a metal. A partly filled 4f shell has several states in r²SCAN, and a calculation can end in one that is up to 0.1 eV per atom above the lowest.", "r²SCAN+rVV10 can give a metal moments that are too large, or that the real one lacks, and can choose the wrong order."], "caution": "The crystal's structure or ground state is in some doubt; see the notes after the results.", "structure": {"origin_choice": 2, "cell": {"a": 4.512, "c": 9.147}, "sites": [["Ce", "2c", 0.25, 0.25, 0.2732], ["Te", "2a", 0.75, 0.25, 0], ["Te", "2c", 0.25, 0.25, 0.6331]], "relaxed_in": "r²SCAN+rVV10", "starting_structure": "a calculated one from the Materials Project"}, "ground_state": {"method": "r²SCAN+rVV10", "program": "dft", "energy_above_hull_meV_per_atom": 6, "magnetic_order": "antiferromagnetic", "kind_of_order_is_decided_in_this_method": false}, "notes_on_the_results": {"notes": ["The anisotropy is not settled, since the spins' response to spin–orbit coupling could not be solved.", "The remaining notes are on the crystal's structure and ground state.", "The magnetic order is undecided, since the lowest states are too close to rank with confidence.", "A distortion to a lower symmetry strains the crystal by up to 0.8%, which is averaged out in the structure that is given."]}, "run_times": {"this_calculation": ["r²SCAN single point with force-theorem magnetic anisotropy, stopped by an error (12 atoms, 96 k-points, spin-polarised): 5.9 min on 16 vCPUs (Intel Xeon)."]}}